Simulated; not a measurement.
{"material": "amorphous SiO₂/largely crystalline HfO₂ with an oxide layer of Na", "family": "dipole layers between amorphous silica and largely crystalline hafnia", "design": {"dopant": "Na", "codopant": null, "share": 50}, "added_cations_1e14_per_cm2": {"Na": 7.26}, "method": "Learned potentials made this structure. NEP89 quenched the two films, and PET-MAD relaxed them, and then, with every mass set to 25 u, melted the middle of the stack at 5000 K, held it at 3200 K for 4.5 ps, cooled it to 1400 K in 9 ps and then to 100 K, and relaxed it. r²SCAN at 500 eV (PAW, Γ point, dipole correction) then relaxed it for up to 12 steps, towards 0.12 eV/Å. Atoms tagged 0 stayed where the potentials put them, and those tagged 2 moved as one body. The undoped stacks' and crystalline oxides' values were calculated beforehand in the DFT code, with the same PAW files. A threshold shift is the vacuum step of a blank, which is the same stack with a layer of HfO₂, less this stack's.", "check_against_measurements": "This method missed its check: for six elements, differences between mean shifts were 0.32 V off, where 0.25 was allowed and predicting no change gives 0.44. That supports a large change's direction, and not its size. The other quantities are unchecked. No measured shift was compared for Na.", "limits": "There is no silicon channel, gate metal or fixed charge, and the layer was put at the interface by hand. The potentials have no explicit long-range electrostatics. PET-MAD's energies favour large dipoles more than r²SCAN's do, so it probably exaggerates differences between layers. The slab's free faces can set its gap. The melt's height is fixed by an assumed volume for each oxide, which the added thickness mostly repeats.", "note": "This is one small glass. Its step scatters from glass to glass by 0.6 to 1.2 V, depending on the layer, so only the mean of many is a prediction. A state's shares are as the DFT code divides it among the atoms, and another division would give other shares.", "zero_of_the_shifts": "The blank only adds HfO₂ to HfO₂, which should shift nothing, yet its vacuum step lies 0.26 ± 0.05 V from that of the stack with no layer, for an unknown cause. So the zero of these shifts is unsure by about that much, and those from the blank were mostly more negative than the measured ones.", "threshold_shift_of_all_cells_V": {"mean": -1.595, "standard_error": 0.097, "cells": 127, "mean_from_the_stack_with_no_layer": -1.33}, "r2SCAN": {"vacuum_step_hafnia_less_silica_eV": 0.63, "slab_gap_eV": 3.616, "highest_filled_state_shares": {"Si": 0.0, "O": 0.95, "Hf": 0.05, "Na": 0.0}, "lowest_empty_state_shares": {"Si": 0.2, "O": 0.68, "Hf": 0.02, "Na": 0.09}, "threshold_shift_V": -2.547, "largest_force_left_eV_per_angstrom": 0.145, "dopants": {"Na": {"effective_coordination_number": 4.12, "oxygen_bond_angstrom": 2.374, "share_of_its_oxygens_on_Si": 0.56, "share_of_its_oxygens_on_Hf": 0.59}}, "Si_O_Si_bridges": 44, "oxygens_on_one_Si": 8, "O_O_bonds": 0}, "structure_from_the_learned_potentials": {"cell_angstrom": [10.5, 10.5, 28.0], "elements": "Si Si O O Si O Si O O O O O Si O O O Si O O O O Si O O Si O O O O O Si O O O O O O Si O O Si O O O Si O O O O O O Si O Si O O O Si O Si Si O Si Si Si Si Si O Si O Si O O O O Hf O Hf O O Hf O O Hf Hf Hf O Hf Hf O Hf O O O O O O O O Hf Hf O O O Hf Hf O Hf O O O O O Hf O O Hf Hf O O O Hf O O O O O Hf O O O Hf Hf O O O O Hf Hf Hf O O O O Na O Na O Na O Na Na O Na Na Na", "tags": "111011001010100101001111001110011000111011100111001000000111101000000110222122221111121121111222212122212212221121122211112111211122212211212121111111111111", "positions_angstrom": [[8.564, 8.445, 11.26], [0.518, 3.029, 11.858], [9.456, 7.723, 9.956], [8.092, 8.083, 7.711], [0.102, 2.463, 8.982], [7.176, 7.216, 10.685], [3.524, 4.917, 7.737], [3.116, 3.634, 6.792], [1.504, 9.804, 10.072], [4.098, 6.416, 5.245], [4.365, 3.389, 11.291], [0.769, 2.7, 5.816], [0.247, 0.164, 10.708], [2.774, 8.664, 6.215], [2.64, 6.227, 7.378], [7.553, 1.502, 9.725], [5.498, 5.743, 5.877], [0.142, 3.423, 10.287], [1.29, 6.825, 5.289], [4.812, 10.078, 5.809], [3.875, 8.744, 10.563], [4.235, 4.838, 10.531], [8.744, 7.698, 12.664], [3.338, 0.933, 10.584], [6.309, 0.128, 6.003], [5.06, 5.32, 7.384], [2.266, 8.006, 12.628], [3.549, 6.108, 11.257], [3.298, 4.529, 9.26], [6.863, 2.955, 7.446], [2.055, 2.389, 6.772], [5.122, 2.078, 9.086], [9.815, 9.624, 11.45], [10.346, 6.828, 7.63], [1.585, 2.335, 8.33], [8.13, 5.674, 8.724], [0.611, 1.354, 11.78], [7.241, 0.881, 11.21], [5.652, 1.092, 11.507], [6.619, 6.899, 5.821], [8.137, 3.547, 12.573], [10.141, 0.966, 9.422], [4.856, 7.569, 12.875], [3.594, 10.123, 8.244], [2.75, 7.057, 5.984], [9.758, 3.641, 12.755], [5.709, 5.223, 9.993], [7.418, 9.754, 11.126], [6.418, 1.572, 5.244], [9.166, 7.465, 5.389], [7.796, 4.606, 11.318], [3.431, 10.082, 6.638], [10.021, 4.987, 5.879], [7.791, 7.989, 6.104], [2.642, 0.963, 6.274], [6.151, 4.342, 5.27], [6.517, 0.387, 7.588], [3.607, 7.646, 11.824], [7.936, 1.94, 12.223], [3.069, 10.001, 9.819], [4.611, 1.941, 10.607], [9.66, 3.036, 7.799], [7.256, 5.665, 10.171], [9.029, 7.041, 8.551], [10.364, 6.546, 6.019], [6.956, 3.012, 5.813], [6.589, 1.735, 8.474], [8.534, 3.008, 5.417], [9.867, 3.431, 6.224], [1.845, 3.56, 12.488], [4.791, 6.865, 14.393], [7.341, 9.453, 5.551], [6.056, 7.383, 22.75], [8.448, 9.132, 20.743], [3.248, 0.382, 22.697], [8.355, 5.457, 18.517], [5.727, 2.132, 20.939], [9.865, 0.378, 21.228], [6.056, 0.383, 22.75], [3.199, 9.133, 20.74], [1.915, 8.518, 14.7], [10.028, 5.465, 17.103], [7.39, 5.495, 16.645], [0.304, 3.489, 17.333], [0.271, 7.454, 17.192], [7.2, 9.132, 22.327], [2.17, 4.056, 17.94], [8.238, 2.144, 18.636], [4.614, 7.382, 21.223], [1.072, 2.706, 15.598], [1.621, 0.861, 16.186], [4.396, 0.697, 18.996], [4.751, 5.483, 16.968], [5.727, 5.632, 20.938], [3.198, 2.133, 20.741], [0.806, 0.379, 22.753], [3.198, 5.635, 20.741], [1.973, 10.49, 14.38], [8.496, 3.883, 22.702], [5.767, 7.304, 17.251], [1.952, 5.629, 22.328], [6.056, 3.883, 22.752], [0.477, 9.131, 20.94], [5.256, 9.233, 16.897], [7.201, 5.631, 22.328], [1.951, 2.13, 22.328], [5.897, 2.465, 16.32], [7.201, 2.131, 22.328], [0.806, 3.88, 22.756], [3.247, 3.882, 22.696], [7.137, 0.416, 18.191], [4.57, 7.251, 18.959], [8.448, 2.133, 20.744], [5.372, 0.652, 17.253], [1.5, 9.263, 16.632], [3.248, 7.382, 22.699], [9.864, 7.38, 21.228], [4.615, 3.883, 21.224], [1.208, 1.661, 18.088], [7.286, 7.404, 18.478], [3.504, 7.445, 15.165], [3.403, 5.598, 18.559], [0.476, 5.63, 20.941], [9.751, 3.824, 19.128], [1.983, 6.872, 17.983], [9.23, 8.836, 16.86], [0.476, 2.13, 20.943], [3.049, 2.294, 18.68], [9.119, 2.483, 16.935], [0.397, 7.315, 15.074], [0.808, 7.38, 22.753], [1.953, 9.129, 22.327], [9.864, 3.88, 21.229], [3.437, 1.374, 16.739], [8.497, 7.382, 22.703], [8.497, 0.381, 22.701], [4.33, 3.802, 19.162], [8.463, 9.238, 18.608], [4.616, 0.384, 21.225], [6.081, 4.334, 15.737], [5.726, 9.133, 20.937], [9.503, 0.383, 19.15], [8.448, 5.634, 20.743], [6.166, 7.288, 15.122], [2.625, 1.409, 12.865], [7.413, 4.1, 13.912], [6.991, 6.377, 12.939], [7.22, 3.861, 18.747], [6.11, 8.755, 9.335], [9.766, 7.475, 19.042], [2.561, 4.254, 14.464], [3.027, 8.957, 18.49], [4.797, 5.226, 14.286], [0.345, 6.984, 11.993], [9.327, 5.063, 14.959], [8.511, 8.388, 14.787]]}, "structure_after_r2SCAN": {"cell_angstrom": [10.5, 10.5, 28.0], "elements": "Si Si O O Si O Si O O O O O Si O O O Si O O O O Si O O Si O O O O O Si O O O O O O Si O O Si O O O Si O O O O O O Si O Si O O O Si O Si Si O Si Si Si Si Si O Si O Si O O O O Hf O Hf O O Hf O O Hf Hf Hf O Hf Hf O Hf O O O O O O O O Hf Hf O O O Hf Hf O Hf O O O O O Hf O O Hf Hf O O O Hf O O O O O Hf O O O Hf Hf O O O O Hf Hf Hf O O O O Na O Na O Na O Na Na O Na Na Na", "tags": "111011001010100101001111001110011000111011100111001000000111101000000110222122221111121121111222212122212212221121122211112111211122212211212121111111111111", "positions_angstrom": [[9.112, 8.718, 11.298], [0.757, 3.34, 11.736], [9.433, 7.91, 9.88], [8.092, 8.083, 7.711], [0.128, 2.555, 8.996], [6.882, 6.875, 10.638], [3.524, 4.917, 7.737], [3.116, 3.634, 6.792], [1.633, 9.905, 10.02], [4.098, 6.416, 5.245], [4.305, 3.192, 11.344], [0.769, 2.7, 5.816], [0.585, 0.404, 10.781], [2.774, 8.664, 6.215], [2.64, 6.227, 7.378], [7.653, 1.537, 9.643], [5.498, 5.743, 5.877], [0.246, 3.631, 10.194], [1.29, 6.825, 5.289], [4.812, 10.078, 5.809], [4.043, 8.584, 10.351], [4.349, 4.612, 10.492], [9.098, 7.732, 12.516], [3.597, 0.683, 10.74], [6.309, 0.128, 6.003], [5.06, 5.32, 7.384], [2.563, 7.885, 12.434], [3.958, 5.993, 11.186], [3.317, 4.481, 9.254], [6.863, 2.955, 7.446], [2.055, 2.389, 6.772], [5.142, 1.961, 9.146], [10.242, 9.858, 11.644], [10.346, 6.828, 7.63], [1.585, 2.335, 8.33], [8.13, 5.674, 8.724], [1.073, 1.679, 11.698], [7.513, 0.908, 11.14], [5.948, 1.08, 11.544], [6.619, 6.899, 5.821], [8.375, 3.514, 12.446], [10.213, 1.104, 9.597], [5.165, 7.682, 12.7], [3.594, 10.123, 8.244], [2.75, 7.057, 5.984], [9.972, 3.718, 12.697], [5.836, 4.601, 9.855], [7.825, 9.804, 11.072], [6.418, 1.572, 5.244], [9.166, 7.465, 5.389], [7.989, 4.458, 11.175], [3.431, 10.082, 6.638], [10.021, 4.987, 5.879], [7.791, 7.989, 6.104], [2.642, 0.963, 6.274], [6.151, 4.342, 5.27], [6.517, 0.387, 7.588], [3.925, 7.539, 11.663], [8.296, 1.897, 12.137], [3.214, 9.903, 9.817], [4.762, 1.777, 10.704], [9.66, 3.036, 7.799], [7.205, 5.443, 10.097], [9.029, 7.041, 8.551], [10.364, 6.546, 6.019], [6.956, 3.012, 5.813], [6.589, 1.735, 8.474], [8.534, 3.008, 5.417], [9.867, 3.431, 6.224], [1.936, 4.188, 12.322], [5.218, 6.929, 14.186], [7.341, 9.453, 5.551], [6.762, 7.413, 22.447], [9.155, 9.162, 20.44], [3.955, 0.412, 22.395], [8.986, 5.472, 18.254], [6.433, 2.162, 20.636], [10.572, 0.408, 20.925], [6.762, 0.413, 22.447], [3.905, 9.163, 20.438], [2.416, 8.59, 14.423], [10.607, 5.478, 16.811], [7.875, 5.498, 16.408], [1.012, 3.553, 17.067], [0.856, 7.466, 16.902], [7.906, 9.162, 22.025], [2.905, 4.088, 17.519], [8.977, 2.152, 18.333], [5.32, 7.412, 20.92], [1.756, 2.732, 15.288], [2.184, 0.858, 15.978], [5.114, 0.725, 18.713], [5.255, 5.576, 16.686], [6.433, 5.662, 20.635], [3.904, 2.163, 20.438], [1.513, 0.409, 22.451], [3.904, 5.665, 20.438], [2.457, 10.568, 14.12], [9.203, 3.913, 22.399], [6.423, 7.291, 17.013], [2.658, 5.659, 22.025], [6.762, 3.913, 22.449], [1.183, 9.161, 20.637], [6.087, 9.235, 16.596], [7.907, 5.661, 22.026], [2.658, 2.16, 22.025], [6.377, 2.511, 16.085], [7.907, 2.161, 22.026], [1.512, 3.91, 22.453], [3.953, 3.912, 22.394], [7.825, 0.487, 17.884], [5.207, 7.292, 18.665], [9.154, 2.163, 20.441], [6.038, 0.652, 16.968], [2.015, 9.286, 16.376], [3.954, 7.412, 22.396], [10.57, 7.41, 20.926], [5.321, 3.913, 20.921], [1.876, 1.761, 17.839], [7.938, 7.389, 18.249], [3.995, 7.567, 15.018], [3.992, 5.65, 18.304], [1.182, 5.66, 20.639], [10.466, 3.846, 18.829], [2.557, 6.885, 17.728], [9.782, 8.826, 16.56], [1.182, 2.16, 20.64], [3.766, 2.322, 18.377], [9.816, 2.555, 16.591], [1.005, 7.263, 14.793], [1.514, 7.41, 22.45], [2.659, 9.159, 22.024], [10.57, 3.91, 20.926], [4.037, 1.214, 16.489], [9.203, 7.412, 22.4], [9.204, 0.411, 22.398], [4.99, 3.85, 18.855], [9.083, 9.273, 18.325], [5.322, 0.414, 20.922], [6.475, 4.383, 15.525], [6.433, 9.163, 20.635], [10.197, 0.382, 18.821], [9.154, 5.664, 20.44], [6.658, 7.261, 14.828], [2.811, 2.05, 13.169], [7.66, 4.049, 13.774], [7.395, 6.393, 12.749], [7.924, 3.844, 18.477], [6.365, 8.669, 9.524], [10.425, 7.524, 18.75], [2.858, 4.82, 14.408], [3.584, 8.963, 18.227], [5.15, 5.298, 14.053], [0.699, 6.5, 12.501], [9.606, 4.525, 14.966], [8.816, 8.325, 14.646]]}, "run_times": ["melt and quench of 2 cells with the learned potential PET-MAD, 64 runs (156 atoms): 2,113 to 5,849 s each on 4 vCPUs (AMD EPYC, Intel Xeon).", "r²SCAN relaxation, 127 runs (156 atoms): 108 to 734 s each on 16 vCPUs (AMD EPYC, Intel Xeon).", "HSE06 single point, 4 runs (156 atoms): 373 to 751 s each on 16 vCPUs (AMD EPYC, Intel Xeon)."]}